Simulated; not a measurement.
{"film": "amorphous In–Ga–Zn oxide (In:Ga:Zn = 10:1:1)", "defect": "an oxygen vacancy", "method": "Plane-wave PAW DFT in VASP 6.6.1, with the potentials In_d, Ga_d_GW, Zn, O and H, at 450 eV, in a periodic amorphous cell of about 72 metal atoms, made self-consistent at the one k-point (¼, ¼, ¼). Each run begins with a rough one in PBEsol, which in a charged cell gives a BRMIX warning, as it starts from neutral atoms. Every run is a single point at a structure that r²SCAN relaxed in our DFT code, in a cell that a learned potential had quenched. A defect's structure is a minimum from a search about one site. It needn't be the lowest there, nor its charge the stable one. The cell has one defect for about 100 O, and a uniform background cancels any charge. Its O are matched to the perfect film's by the least movement, which also names any vacant site, and a distance from the defect is from the nearest of that site and its H. r²SCAN and LAK are meta-GGAs, and HSE06 is a screened hybrid. A hyperfine coupling, as ESR or ENDOR sees it, is between the cell's one unpaired electron and a nucleus, with the atoms at rest, scalar relativity and no spin–orbit coupling. It has an isotropic (Fermi contact) part and a dipolar one, and its principal values include both. The core's polarisation is included for O, and left out for the metals. The nuclear g-factors are 5.586 for ¹H, −0.758 for ¹⁷O, 1.231 for ¹¹⁵In, 1.344 for ⁶⁹Ga and 0.350 for ⁶⁷Zn, from PySCF's table. An atom's spin is that within its own sphere, so the atoms' spins add up to less than one, and H's small sphere holds only about 37% of a neutral H atom's. The spread is the share of the atoms over which the spin lies, by the participation ratio of their spins' sizes. The pattern's standard deviation is that in field of all the ESR lines together, resolved splittings included, from the couplings of all the cell's In, Ga and H, taken as those isotopes, over all directions, at a g of 2 and in a much greater field. It isn't one line's width, and where one nucleus gives most of it, ESR may see separate lines. In, Ga and Zn count as bonded to O within 2.65, 2.35 and 2.5 Å, and to H within 2.45, 2.2 and 2.25, and H to O within 1.3.", "film's_making": "The film is modelled by 7 cubic, periodic and stoichiometric cells of 177 atoms, with no surface and no hydrogen of their own. A learned potential cooled each from a melt, at 30 K/ps from 1,900 to 700 K, at no pressure. Most compositions were cooled more slowly, but those like this one then tend to crystallise. 1 more of this film's cells was dropped for beginning to crystallise. r²SCAN relaxed the cells to zero pressure, though a cube keeps a shear stress of about 1 GPa, and aged them: it put a vacancy (neutral, and +2) or a proton at each O, or a hydride beside each metal atom, relaxed, undid that and relaxed again, and kept any form that was over 0.04 eV lower with no O–O or metal–metal bond. A wider search can still find lower ones. A sputtered or ALD film isn't made so, and its structure may differ.", "known_errors": "Such a form is almost never the stable one, and many sites have none. Of about 2,100, 99% lay over the mean of the two neighbouring charges in HSE06, and a neutral H atom by 1.7 to 3.2 eV. In eight small radicals in r²SCAN, each element's largest principal values were on average within 3% of those of PySCF with all electrons. In another, whose spin lies in a p orbital of O, r²SCAN's isotropic part there was 50% too large, and HSE06's 4%. At a Zn with spin in its d shell, the core's term that is left out can exceed the isotropic coupling. In six defects' cells in r²SCAN, four k-points moved the largest isotropic coupling by at most 3%, though in three the gap closed, so a larger cell, which wasn't tried, might not hold the electron so. LAK's and HSE06's values are at r²SCAN's structure, and would differ at their own. No second code has repeated a film.", "lab_check": "Against the largest principal values at ten nuclei, of interstitial Zn in ZnSe, H in CaF₂, muonium in MgO and the radicals ZnH, GaO and InO, HSE06's median miss was 5%, with eight within 30%, which passes our bars of 15% and three quarters. r²SCAN's was 5%, and LAK's 6%. But the only Ga and In among them, in GaO and InO, were 46 and 68% too small in HSE06, 30 and 44% in r²SCAN, and 10 and 12% in LAK. We found no measured coupling of a vacancy, or in a film.", "series": "Hyperfine couplings: oxygen vacancies in amorphous In–Ga–Zn oxide (In:Ga:Zn = 10:1:1)", "cell": {"name": "cell 4, site 117", "atoms_with_no_defect": "In60 Ga6 Zn6 O105", "side_Å": 13.36, "film's_density_g/cm³": 6.57}, "charge": "+1", "metals_about_the_vacant_site_in_the_perfect_film": "In3", "atoms_within_4_Å_of_the_defect_or_described_below,_by_their_numbers_in_this_cell,_xyz_in_Å": "the vacant site: 0.00 0.00 0.00; In 59: -0.97 1.13 0.73; In 51: 1.19 -1.51 1.13; In 33: 1.35 0.89 -1.66; O 89: 2.01 -0.96 -0.79; O 173: -2.12 1.54 -0.92; O 103: 2.06 2.00 -0.06; O 79: -0.13 0.43 -2.94; O 93: 0.23 -2.97 -0.48; O 98: -0.50 -1.91 2.36; O 112: -2.38 0.46 2.05; In 44: -2.14 0.10 -2.41; O 150: -2.41 -1.64 -1.42; O 156: -0.21 2.90 1.54; In 10: 1.17 -2.51 -2.28; O 154: 2.69 -0.56 2.40; Ga 61: -1.95 -1.06 3.02; Ga 65: 1.53 3.38 1.07; In 56: -4.54 0.30 2.25; In 54: -4.18 1.72 -0.69", "electrons": "one more than O²⁻, OH⁻, H⁻ and H₂ need", "spin's_spread": {"r²SCAN": 0.042, "LAK": 0.04, "HSE06": 0.035}, "atom_with_the_most_spin_in_its_sphere": {"r²SCAN": "In 59", "LAK": "In 59", "HSE06": "In 59"}, "nuclei,_which_are_any_H_and_the_atoms_with_the_most_spin_or_contact_density": [{"nucleus": "¹¹⁵In of atom 59", "neighbours": "O at 2.04, 2.05 and 2.09 Å; nearest metal Ga at 3.31 Å", "from_the_defect_Å": 1.66, "in_the_perfect_film": "O at 2.01, 2.03, 2.04 and 2.06 Å; nearest metal In at 3.39 Å", "moved_from_there_Å": 0.39, "spin_in_s,_p_and_d": {"r²SCAN": "0.110 0.097 0.002", "LAK": "0.119 0.106 -0.002", "HSE06": "0.129 0.096 0.005"}, "isotropic_coupling_MHz": {"r²SCAN": 3409, "LAK": 3546, "HSE06": 3597}, "principal_values_MHz": {"r²SCAN": [3309, 3311, 3608], "LAK": [3439, 3441, 3759], "HSE06": [3489, 3492, 3809]}}, {"nucleus": "¹⁷O of atom 173", "neighbours_(and_how_many_O_each_metal_has)": "In at 2.05 Å (3 O), In at 2.07 Å (5 O), In at 2.08 Å (5 O)", "from_the_defect_Å": 2.78, "in_the_perfect_film": "In at 2.04 Å (4 O), In at 2.05 Å (5 O), In at 2.06 Å (4 O)", "moved_from_there_Å": 0.19, "spin_in_s,_p_and_d": {"r²SCAN": "0.004 0.057 0.000", "LAK": "0.004 0.059 0.000", "HSE06": "0.005 0.056 0.000"}, "isotropic_coupling_MHz": {"r²SCAN": -37.5, "LAK": -39.8, "HSE06": -38.8}, "principal_values_MHz": {"r²SCAN": [-26.2, -26.4, -60.0], "LAK": [-29.0, -29.2, -61.2], "HSE06": [-27.3, -27.8, -61.4]}}, {"nucleus": "¹⁷O of atom 156", "neighbours_(and_how_many_O_each_metal_has)": "Ga at 1.87 Å (4 O), In at 2.07 Å (5 O), In at 2.09 Å (3 O)", "from_the_defect_Å": 3.29, "in_the_perfect_film": "Ga at 1.88 Å (4 O), In at 2.06 Å (4 O), In at 2.07 Å (5 O)", "moved_from_there_Å": 0.09, "spin_in_s,_p_and_d": {"r²SCAN": "0.004 0.048 0.000", "LAK": "0.004 0.050 0.000", "HSE06": "0.004 0.047 0.000"}, "isotropic_coupling_MHz": {"r²SCAN": -34.1, "LAK": -35.4, "HSE06": -35.8}, "principal_values_MHz": {"r²SCAN": [-24.3, -24.6, -53.4], "LAK": [-25.9, -26.2, -54.1], "HSE06": [-26.0, -26.3, -55.0]}}, {"nucleus": "¹¹⁵In of atom 51", "neighbours": "O at 2.12, 2.13, 2.15, 2.19 and 2.37 Å; nearest metal In at 3.38 Å", "from_the_defect_Å": 2.23, "in_the_perfect_film": "O at 2.12, 2.16, 2.16, 2.21, 2.25 and 2.40 Å; nearest metal In at 3.33 Å", "moved_from_there_Å": 0.13, "spin_in_s,_p_and_d": {"r²SCAN": "0.007 0.010 0.008", "LAK": "0.005 0.009 0.008", "HSE06": "0.009 0.010 0.007"}, "isotropic_coupling_MHz": {"r²SCAN": 212, "LAK": 139, "HSE06": 237}, "principal_values_MHz": {"r²SCAN": [194, 196, 245], "LAK": [121, 122, 173], "HSE06": [219, 220, 273]}}, {"nucleus": "¹¹⁵In of atom 54", "neighbours": "O at 2.04, 2.06, 2.07, 2.21 and 2.23 Å; nearest metal In at 3.08 Å", "from_the_defect_Å": 4.57, "in_the_perfect_film": "O at 2.05, 2.05, 2.07, 2.15 and 2.23 Å; nearest metal In at 3.00 Å", "moved_from_there_Å": 0.15, "spin_in_s,_p_and_d": {"r²SCAN": "0.002 0.002 0.002", "LAK": "0.002 0.002 0.001", "HSE06": "0.002 0.002 0.001"}, "isotropic_coupling_MHz": {"r²SCAN": 49.4, "LAK": 42.8, "HSE06": 49.0}, "principal_values_MHz": {"r²SCAN": [45.7, 46.4, 56.3], "LAK": [39.0, 39.5, 49.9], "HSE06": [45.3, 45.8, 55.8]}}, {"nucleus": "¹¹⁵In of atom 56", "neighbours": "O at 2.14, 2.16, 2.17, 2.18, 2.18 and 2.39 Å; nearest metal Ga at 3.02 Å", "from_the_defect_Å": 5.08, "in_the_perfect_film": "O at 2.13, 2.15, 2.17, 2.18, 2.20 and 2.40 Å; nearest metal Ga at 3.03 Å", "moved_from_there_Å": 0.02, "spin_in_s,_p_and_d": {"r²SCAN": "0.002 0.001 0.001", "LAK": "0.002 0.001 0.001", "HSE06": "0.002 0.001 0.001"}, "isotropic_coupling_MHz": {"r²SCAN": 52.8, "LAK": 44.2, "HSE06": 53.5}, "principal_values_MHz": {"r²SCAN": [50.5, 51.1, 56.9], "LAK": [41.8, 42.3, 48.6], "HSE06": [51.1, 51.5, 57.8]}}], "ESR_pattern's_standard_deviation_mT": {"whole": {"r²SCAN": 350.9, "LAK": 364.6, "HSE06": 370.3}, "without_the_nucleus_that_adds_most": {"r²SCAN": 24.1, "LAK": 17.3, "HSE06": 26.4}}, "run_times": ["r²SCAN single point with spin, and hyperfine couplings, in VASP (176 atoms): 2,681 s on 16 vCPUs (Intel Xeon).", "LAK single point with spin, and hyperfine couplings, in VASP (176 atoms): 1,971 s on 16 vCPUs (Intel Xeon).", "HSE06 single point with spin, and hyperfine couplings, in VASP (176 atoms): 2,646 s on 32 vCPUs (Intel Xeon)."]}